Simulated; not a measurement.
{"formula": "Sc6Ir2O", "space_group": "P2_1/c", "property": "plasma frequency and Fermi velocity", "method": {"name": "r²SCAN", "program": "The DFT code and BoltzTraP2 26.3.1", "known_error": "In our tests on 28 metals, its plasma frequencies missed the measured ones by 13% in the median and were mostly too high, most of all in the magnets Fe and FeSn, at 1.7 and 2.6 times the measured."}, "notes": ["BoltzTraP2 interpolated the bands from 3486 irreducible k-points. The sums over the Fermi surface are at 300 K, without spin–orbit coupling. The plasma frequency is Drude's, unscreened. All electrons are taken to have one mean free path λ, which isn't calculated. Correlations that make electrons heavier are left out."], "structure": {"cell": {"a": 6.105, "b": 6.496, "c": 10.368, "beta": 125.57}, "sites": [["Sc", "4e", 0.1594, 0.0332, 0.2503], ["Sc", "4e", 0.2349, 0.6932, 0.0508], ["Sc", "4e", 0.3563, 0.1815, 0.05], ["Ir", "4e", 0.2694, 0.0791, 0.7519], ["O", "2a", 0, 0, 0]], "relaxed_in": "r²SCAN", "starting_structure": "a calculated one from the Alexandria database"}, "values": {"plasma_frequency_eV": 1.71, "rms_fermi_velocity_1e5_m_per_s": 1.71, "resistivity_times_mean_free_path_1e-16_ohm_m2": 30.7, "lowest_plasma_frequency_eV": 1.53, "highest_plasma_frequency_eV": 1.83, "resistivity_times_mean_free_path_along_best_axis_1e-16_ohm_m2": 27.1, "resistivity_times_mean_free_path_along_worst_axis_1e-16_ohm_m2": 36.9}, "ground_state": {"method": "r²SCAN", "program": "dft", "energy_above_hull_meV_per_atom": 35, "magnetic_order": "none"}, "notes_on_the_results": {"notes": ["The plasma frequency is 1.83 eV at 20° from [101], 1.76 along b and 1.53 at 14° from [10−1], with a root mean square of 1.71. On their own k-mesh, these sums have 0.72 states per eV and atom at the Fermi level.", "The resistivity times λ is 27.1 × 10⁻¹⁶ Ω m² at 22° from [101], 29.5 along b and 36.9 at 12° from [10−1], with a harmonic mean of 30.7."]}, "run_times": {"this_property": ["r²SCAN single point with band energies, 13 runs (18 atoms, 140 k-points): from 18 s (bands at 74 k-points) to 79 s (bands at 871 k-points) on 16 vCPUs (AMD EPYC), summing to 11 min.", "BoltzTraP2, band interpolation and Boltzmann transport, 4 runs (18 atoms, 9 bands): from 2 s (74 irreducible k-points) to 8 s (1,245 irreducible k-points) on 4 vCPUs, summing to 18 s.", "BoltzTraP2, band interpolation and Boltzmann transport (18 atoms, 10 bands, 3,486 irreducible k-points): 30 s on 32 vCPUs (AMD EPYC).", "Together these used 3.3 vCPU-hours."]}}